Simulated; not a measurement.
{"formula": "Y3Sb2P", "space_group": "P-3m1", "property": "relaxed structure and formation energy", "method": {"name": "r²SCAN+rVV10", "program": "dft"}, "notes": ["A learned potential took the relaxation's first steps, and DFT finished it. No distortion of lower symmetry was looked for, except any that an order of spins or orbitals brings, so the crystal may be unstable against one.", "The values with spin–orbit coupling rest on a further run, with no atom moved. All the others leave it out.", "The hull is built from a list of measured and predicted phases of these elements, in the same method. Most of those were relaxed by a learned potential and then loosely by DFT, which in a few left the potential's cell as it was.", "In our tests the cohesive energies of 22 transition metals missed by 0.4 eV per atom on average, and a compound carries its elements' errors in proportion.", "The states at the Fermi level are averaged over about 0.1 eV.", "A label such as Y1 counts that element's sites, in the structure's order.", "Our list of phases has no other structure of this formula, so none was compared."], "values": {"formation_energy_eV_per_atom": -1.529, "energy_above_hull_meV_per_atom": 36, "cohesive_energy_eV_per_atom": 5.22, "band_gap_eV": 0.0, "states_at_fermi_level_per_eV_per_atom": 0.13, "unenhanced_sommerfeld_coefficient_mJ_per_K2_per_mol_of_atoms": 0.3, "density_g_per_cm3": 5.53, "volume_Å3_per_atom": 27.07, "magnetic_order": "none", "formation_energy_with_spin_orbit_eV_per_atom": -1.531, "band_gap_with_spin_orbit_eV": 0.0, "states_at_fermi_level_with_spin_orbit_per_eV_per_atom": 0.13, "dimensions_of_bonding": 3, "is_polar": false, "nearest_neighbours_Å": {"Y–P": 2.89, "Y–Sb": 3.05}, "neighbours": {"Y1": "6 Sb at 3.05 Å [octahedron]", "Y2": "3 P at 2.89 Å and 3 Sb at 3.07 Å", "Sb": "6 Y (3 at 3.05 and 3 at 3.07 Å) [octahedron, angles 87 to 93°]", "P": "6 Y at 2.89 Å [PY₆ octahedron, angles 86 to 94°]"}, "shortest_distances_of_other_pairs_Å": {"Y–Y": 3.94}, "lowest_mixture_of_other_formulas": [{"formula": "YSb", "space_group": "Fm-3m", "share_of_atoms": 0.667, "formation_energy_eV_per_atom": -1.405, "structure_is_from": "the Materials Project"}, {"formula": "YP", "space_group": "Fm-3m", "share_of_atoms": 0.333, "formation_energy_eV_per_atom": -1.885, "structure_is_from": "the Materials Project"}], "energy_above_that_mixture_meV_per_atom": 36}, "structure": {"cell": {"a": 4.221, "c": 10.525}, "sites": [["Y", "1a", 0, 0, 0], ["Y", "2d", "1/3", "2/3", 0.3528], ["Sb", "2d", "1/3", "2/3", 0.825], ["P", "1b", 0, 0, 0.5]], "relaxed_in": "r²SCAN+rVV10", "before_relaxation": {"source": "a calculated one from the Open Quantum Materials Database", "space_group": "P-3m1", "cell": {"a": 4.229, "c": 10.586}, "sites": [["Y", "1a", 0, 0, 0], ["Y", "2d", "1/3", "2/3", 0.3547], ["Sb", "2d", "1/3", "2/3", 0.8243], ["P", "1b", 0, 0, 0.5]]}}, "notes_on_the_results": {"notes": ["Through its 3 P, Y2 shares edges with 3 Y, and corners with 9 Y (Y–P–Y 94 to 180°). That count leaves out Sb.", "The formation energy is relative to hcp Y (ferromagnetic in r²SCAN+rVV10, unlike the real metal; the moments lower that metal by about 40 meV per Y atom), rhombohedral Sb and black P (measured enthalpies usually start from red P or else from white P, which lies higher).", "No lower state came from starting with parallel spins.", "Its electrons could fill whole bands, but these overlap the next by at least 1.10 eV."], "on_the_method": {"known_error": "On compounds with a large volume per atom in our tests, it missed measured formation enthalpies by 0.06 eV per atom and volumes by 1.7% on average. Its competing phases and elements may have used any of our builds. Put on one zero, their energies agreed within 0.13 meV per atom in nine of ten, but about one magnetic run in fifty ended in another state."}}, "run_times": {"relaxation_and_ground_state": ["The learned potential PET-MAD, first guess at the structure, which DFT may not use (6 atoms): 13 s on 4 vCPUs (AMD EPYC).", "r²SCAN+rVV10 single point, 5 runs (6 atoms): from 7 s (243 k-points, light settings) to 10 s (243 k-points, spin-polarised, light settings) on 4 vCPUs (AMD EPYC), summing to 45 s.", "r²SCAN+rVV10 relaxation (6 atoms, 243 k-points, 5 steps): 8 s on 16 vCPUs (AMD EPYC).", "r²SCAN+rVV10 single point with band energies (6 atoms, 400 k-points, bands at 192 k-points): 9 s on 16 vCPUs (AMD EPYC).", "r²SCAN+rVV10 single point with density of states (6 atoms, 144 k-points, 1,152-point k-mesh for the density of states): 11 s on 4 vCPUs (AMD EPYC).", "r²SCAN+rVV10+SOC single point with density of states (6 atoms, 144 k-points, 1,152-point k-mesh for the density of states): 13 s on 16 vCPUs (AMD EPYC).", "Together these used 13 vCPU-minutes."]}}